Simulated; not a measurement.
{"formula": "LaNi2Si", "space_group": "R-3m", "property": "vacancy", "of": {"defect": "Si vacancy", "ends_as": "Ni on Si's site, 4.6 Å from a vacancy of Ni", "charge": 0}, "method": {"name": "r²SCAN supercell, relaxed in a fixed cell", "program": "dft", "known_error": "In 25 pure metals the vacancy's energy was 0.3 eV from the measured one on average and up to 1.1 eV off; no alloy or metallic compound was checked, and of magnetic compounds only two oxides, whose O vacancies were 0.3 and 0.9 eV too high."}, "notes": ["It is in a supercell of 48 atoms that repeats every 9.7 Å.", "In the compound the chemical potential of Si is at most its element's, and wherever it is lower, the vacancy costs less by as much."], "values": {"formation_energy_with_its_atom_put_in_its_element_eV": 3.01, "the_same_with_no_atom_moved_eV": 3.72, "element_as": "Si (space group Fd-3m)", "change_of_net_moment_muB": 0.0}, "structure": {"cell": {"a": 3.985, "c": 15.147}, "sites": [["La", "3a", 0, 0, 0], ["Ni", "6c", 0, 0, 0.1977], ["Si", "3b", 0, 0, 0.5]], "relaxed_in": "r²SCAN", "starting_structure": "a measured one from the Crystallography Open Database"}, "ground_state": {"method": "r²SCAN", "program": "dft", "energy_above_hull_meV_per_atom": 0, "magnetic_order": "none"}, "notes_on_the_results": {"notes": ["Relaxing moves the nearest atoms: 6 Ni by 0.02 Å outwards on average. One Ni atom moves into the empty site and leaves its own, so the defect is an antisite, 4.6 Å from a vacancy of Ni. The distances that shorten by 0.4 Å or more, to under 3.6 Å, are 2 Ni–Ni from 3.98 to 2.35 Å, 1 Ni–Ni from 6.90 to 2.36 Å, 2 Ni–Ni from 6.16 to 2.38 Å, 2 La–Ni from 6.42 to 3.33 Å, 1 La–Ni from 7.52 to 3.40 Å and 2 La–Ni from 4.98 to 3.43 Å.", "A learned potential (PET-OMat) gave DFT its first guess, and found no other low minimum by pushing the atoms around this vacancy. The potential also relaxed nearby atoms of other elements into the empty site. Only its lowest result was a further starting structure for DFT, with one Ni moved in from 4.6 Å away, though the nearest Ni lies at 2.3 Å. That led to the lowest form. A form with the site still empty could persist behind a barrier, which wasn't calculated. Such a search can miss a still lower form. Also relaxed: the same site from its first guess, 0.65 eV higher (its largest move is Ni's 0.06 Å)."]}, "run_times": {"this_property": ["The learned potential PET-OMat, relaxations of a supercell with a vacancy (47 atoms, 1 defect position): 19 s on 16 vCPUs (Intel Xeon).", "r²SCAN relaxation in a fixed cell (47 atoms, 3×3×3 k-mesh, 4 steps): 50 s on 16 vCPUs (AMD EPYC).", "r²SCAN single point, 5 runs: from 22 s (4 atoms, 2,160 k-points) to 2.8 min (47 atoms, 180 k-points) on 16 vCPUs (AMD EPYC), summing to 5.9 min.", "r²SCAN single point (4 atoms, 324 k-points): 11 s on 4 vCPUs (AMD EPYC).", "r²SCAN relaxation in a fixed cell, 2 runs (3×3×3 k-mesh, 5 steps): 1.7 min (47 atoms) and 3.1 min (48 atoms) on 16 vCPUs (Intel Xeon).", "r²SCAN single point, 3 runs (47 atoms): from 5.8 min to 7.5 min (both of those: 3×3×3 k-mesh, spin-polarised) on 16 vCPUs (Intel Xeon), summing to 20 min.", "Together these used 8.7 vCPU-hours.", "Its runs, timed or not, include those on the perfect crystal, but not any shared ones behind its element's energy.", "Besides those, the learned potential PET-OMat, relaxations with an atom of another element moved into the empty site: 4 min on 16 vCPUs (AMD EPYC), for 64 vacancies at once."]}}